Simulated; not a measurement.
{"formula": "Sb2XeF14", "space_group": "P-1", "property": "refractive index and optical absorption", "method": {"name": "r²SCAN+rVV10 by independent particles, moved to HSE06's gap, without excitons, local fields, phonons or spin–orbit coupling", "program": "dft", "known_error": "In our tests on three crystals of molecules or rare-gas atoms the refractive index was 6 to 9% too high, partly because their relaxed cells are denser than the measured ones."}, "notes": ["If p, d or f levels of Sb and Xe form a band edge, spin–orbit coupling mixes them, which can brighten a weak or forbidden transition, though not one that parity forbids, and can shrink the spread between polarisations.", "The onsets rest on HSE06's gap, which is too narrow in such crystals, and leave out excitons, which lower a real edge and so take back much of that error, or reverse it. In our two tests, that gap lay 0.3 and 0.4 eV above the measured edge of absorption.", "Coordinates of k are in the reciprocal axes of the conventional cell.", "The remaining notes are on the crystal's structure and ground state.", "In a crystal of molecules, the gap in r²SCAN+rVV10 was typically 35 to 45% narrower than by G₀W₀ in our tests."], "structure": {"cell": {"a": 7.822, "b": 8.051, "c": 9.302, "alpha": 68.31, "beta": 87.85, "gamma": 65.14}, "sites": [["Sb", "2i", 0.0094, 0.1727, 0.2082], ["Sb", "2i", 0.3063, 0.1187, 0.7293], ["Xe", "2i", 0.3121, 0.5431, 0.2526], ["F", "2i", 0.0864, 0.2673, 0.801], ["F", "2i", 0.1317, 0.9721, 0.1319], ["F", "2i", 0.1585, 0.3056, 0.1223], ["F", "2i", 0.1595, 0.011, 0.4017], ["F", "2i", 0.1664, 0.6875, 0.9827], ["F", "2i", 0.1629, 0.9621, 0.7132], ["F", "2i", 0.1498, 0.6349, 0.7211], ["F", "2i", 0.1885, 0.2867, 0.5231], ["F", "2i", 0.2066, 0.6411, 0.4097], ["F", "2i", 0.3958, 0.9311, 0.9336], ["F", "2i", 0.4356, 0.2654, 0.7381], ["F", "2i", 0.4888, 0.3971, 0.1472], ["F", "2i", 0.5028, 0.9532, 0.6557], ["F", "2i", 0.4898, 0.6305, 0.5837]], "relaxed_in": "r²SCAN+rVV10", "starting_structure": "a measured one from the Crystallography Open Database"}, "values": {"refractive_index_at_long_wavelengths": 1.55, "electronic_permittivity": 2.39, "refractive_index_at_589_nm": 1.56, "refractive_index_at_589_nm_by_polarisation": {"at 31° from b": 1.46, "at 53° from a": 1.59, "at 25° from c": 1.64}, "birefringence_at_long_wavelengths": 0.164, "birefringence_at_589_nm": 0.175, "abbe_number": 44, "onset_of_direct_absorption_at_1_per_μm_eV": 4.53, "onset_above_band_gap_eV": 0.08, "onset_of_direct_absorption_at_10_per_μm_eV": 5.83, "direct_absorption_at_589_nm_per_μm": 0, "efficiency_of_an_ideal_solar_cell_0.5_μm_thick_by_direct_absorption_percent": 0.0}, "ground_state": {"method": "r²SCAN+rVV10", "program": "dft", "energy_above_hull_meV_per_atom": 12, "magnetic_order": "none"}, "notes_on_the_results": {"notes": ["Every transition is moved up by 1.34 eV, which makes the least direct gap 4.48 eV, as in HSE06. The band gap in HSE06 is 4.45 eV, and without phonons nothing is absorbed between the two.", "The transition across r²SCAN+rVV10's least direct gap, at a point near k = (0.39, −0.04, 0.24), is forbidden or nearly so: its Kane energy 2|p|²/m is under 0.01 eV. No transition at that point up to 3.0 eV higher has a mean Kane energy of 1 eV.", "Some polarisation reaches 1 per μm at 4.50 eV, and each has done so by 5.22 eV. But they don't all reach it at once until 5.43 eV.", "Up to 11 eV, the mean ε₂, smoothed by 0.1 eV, has peaks of 1.1 at 6.1 eV, 2.0 at 7.9 eV and 2.7 at 9.0 eV.", "The remaining notes are on the crystal's structure and ground state.", "Its volume ends 9% smaller than in the measured structure from which it began. The calculation leaves out thermal and zero-point expansion."]}, "run_times": {"this_property": ["HSE06 single point with band energies (34 atoms, 12 k-points, bands at 7 k-points): 72 s on 16 vCPUs (Intel Xeon).", "r²SCAN+rVV10 single point with independent-particle optics (34 atoms, 48 k-points, 240 bands, k·p interpolation between the k-points): 2.5 min on 16 vCPUs (Intel Xeon).", "r²SCAN+rVV10 single point with independent-particle optics (34 atoms, 48 k-points, 1 k-point for the optics, 54 empty bands): 29 s on 16 vCPUs (AMD EPYC).", "Together these used 67 vCPU-minutes."]}}